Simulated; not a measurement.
{"formula": "Tl2AgPdF6", "space_group": "I4/m", "property": "relaxed structure and formation energy", "method": {"name": "r²SCAN", "program": "our DFT code", "known_error": "On oxides and halides in our tests, it missed measured formation enthalpies by 0.07 eV per atom and volumes by 1% on average. Its competing phases and elements may have used any of our builds. Put on one zero, their energies agreed within 0.13 meV per atom in nine of ten, but about one magnetic run in fifty ended in another state."}, "notes": ["The values with spin–orbit coupling rest on a further run, with no atom moved and the spins started along c. All the others leave it out. In our tests on six compounds, our DFT code and VASP differed by 0.01 eV per atom on average in the coupling's effect on the formation energy.", "The hull is built from a list of measured and predicted phases of these elements, in the same method. Most of those were relaxed by a learned potential and then loosely by DFT, which in a few left the potential's cell as it was.", "In our tests the cohesive energies of 22 transition metals missed by 0.4 eV per atom on average, and a compound carries its elements' errors in proportion.", "Without spin–orbit coupling, which lowers free atoms of Tl, Pb, Bi and Po, the cohesive energy is too high.", "The states at the Fermi level are averaged over about 0.1 eV.", "A label such as F1 counts that element's sites, in the structure's order.", "Our list of phases has no other structure of this formula, so none was compared.", "Without a U, r²SCAN can turn an insulating oxide or halide with moments into a metal.", "r²SCAN can give a metal moments that are too large, or that the real one lacks, and can choose the wrong order."], "caution": "Some of these results are doubtful; see the notes after them.", "structure": {"cell": {"a": 6.113, "c": 8.719}, "sites": [["Tl", "4d", 0, 0.5, 0.25], ["Ag", "2a", 0, 0, 0], ["Pd", "2b", 0, 0, 0.5], ["F", "4e", 0, 0, 0.258], ["F", "8h", 0.247, 0.2816, 0]], "relaxed_in": "r²SCAN", "before_relaxation": {"source": "a calculated one from the Open Quantum Materials Database", "space_group": "I4/m", "cell": {"a": 6.035, "c": 8.653}, "sites": [["Tl", "4d", 0, 0.5, 0.25], ["Ag", "2a", 0, 0, 0], ["Pd", "2b", 0, 0, 0.5], ["F", "4e", 0, 0, 0.2565], ["F", "8h", 0.2314, 0.2961, 0]]}}, "values": {"formation_energy_eV_per_atom": -1.671, "energy_above_hull_meV_per_atom": 10, "cohesive_energy_eV_per_atom": 3.31, "band_gap_eV": 0.0, "states_at_fermi_level_per_eV_per_atom": 0.13, "unenhanced_sommerfeld_coefficient_mJ_per_K2_per_mol_of_atoms": 0.31, "density_g_per_cm3": 7.51, "volume_Å3_per_atom": 16.29, "magnetic_order": "ferromagnetic", "kind_of_order_is_decided_in_this_method": true, "net_moment_μB_per_formula_unit": 1.0, "formation_energy_with_spin_orbit_eV_per_atom": -1.632, "band_gap_with_spin_orbit_eV": 0.0, "states_at_fermi_level_with_spin_orbit_per_eV_per_atom": 0.13, "dimensions_of_bonding": 3, "is_polar": false, "nearest_neighbours_Å": {"Pd–F": 2.04, "Ag–F": 2.25, "Tl–F": 2.97}, "neighbours": {"Tl": "12 F (4 at 2.97, 4 at 3.06 and 4 at 3.18 Å) [TlF₁₂ cuboctahedron]", "Ag": "6 F (2 at 2.25 and 4 at 2.29 Å) [AgF₆ octahedron]", "Pd": "6 F (4 at 2.04 and 2 at 2.11 Å) [PdF₆ octahedron]", "F1": "1 Pd at 2.11 Å, 1 Ag at 2.25 Å (Pd–F–Ag 180°) and 4 Tl at 3.06 Å", "F2": "1 Pd at 2.04 Å, 1 Ag at 2.29 Å (Pd–F–Ag 172°) and 4 Tl (2 at 2.97 and 2 at 3.18 Å)"}, "shortest_distances_of_other_pairs_Å": {"Tl–Ag": 3.75, "Tl–Pd": 3.75}, "lowest_mixture_of_other_formulas": [{"formula": "TlPdF3", "space_group": "Pm-3m", "share_of_atoms": 0.5, "formation_energy_eV_per_atom": -1.678, "structure_is_from": "the Materials Project"}, {"formula": "TlAg2F5", "space_group": "Pnma", "share_of_atoms": 0.246, "formation_energy_eV_per_atom": -1.617, "structure_is_from": "Alexandria"}, {"formula": "Tl3AgF6", "space_group": "P2_1/c", "share_of_atoms": 0.231, "formation_energy_eV_per_atom": -1.841, "structure_is_from": "Alexandria"}, {"formula": "Ag2F", "space_group": "P-3m1", "share_of_atoms": 0.023, "formation_energy_eV_per_atom": -0.847, "structure_is_from": "the Materials Project"}], "energy_above_that_mixture_meV_per_atom": 10}, "notes_on_the_results": {"notes": ["DFT reaches this structure both by itself and after a learned potential has taken the relaxation's first steps. No distortion of lower symmetry was looked for, except any that an order of spins or orbitals brings, so the crystal may be unstable against one.", "Through its 12 F, Tl shares faces with 6 Tl, 4 Ag and 4 Pd, and corners with 12 Tl. Through its 6 F, Ag shares faces with 8 Tl, and corners with 6 Pd. Through its 6 F, Pd shares faces with 8 Tl, and corners with 6 Ag.", "The formation energy is relative to hcp Tl, fcc Ag, fcc Pd (ferromagnetic in r²SCAN, unlike the real metal; the moments lower that metal by about 10 meV per Pd atom) and F₂ molecules.", "The Pd ions lie on a symmetry axis and, by a rough count from the net moment, may have their d level partly filled, and no run started from a Jahn–Teller distortion that alternates from ion to ion. So r²SCAN could have missed a gap that needs such a distortion, or an order of the orbitals or charges.", "Its electrons could fill whole bands, but these overlap the next by at least 0.73 eV."]}, "run_times": {"relaxation_and_ground_state": ["The learned potential PET-MAD, first guess at the structure, which DFT may not use (10 atoms): 11 s on 4 vCPUs (AMD EPYC).", "Our DFT code, r²SCAN single point, 9 runs: from 5 s (10 atoms, 4×4×4 k-mesh, spin-polarised) to 28 s (20 atoms, 64 k-points, spin-polarised, light settings) on 4 vCPUs, summing to 1.8 min.", "Our DFT code, r²SCAN single point, 5 runs (spin-polarised): from 7 s (20 atoms, 64 k-points, light settings) to 29 s (40 atoms, 64 k-points, light settings) on 16 vCPUs (AMD EPYC), summing to 59 s.", "Our DFT code, r²SCAN relaxation, 9 runs (spin-polarised): from 6 s (10 atoms, 5×5×5 k-mesh, 5 steps) to 7.0 min (20 atoms, 256 k-points, 10 steps) on 16 vCPUs, summing to 14 min.", "Our DFT code, r²SCAN single point with band energies, 3 runs (10 atoms, 8×8×8 k-mesh, spin-polarised): from 8 s (bands at 37 k-points) to 17 s (bands at 16 k-points) on 16 vCPUs, summing to 36 s.", "Our DFT code, r²SCAN single point with density of states (10 atoms, 5×5×5 k-mesh, 10×10×10 k-mesh for the density of states, spin-polarised): 12 s on 16 vCPUs (AMD EPYC).", "Our DFT code, r²SCAN+SOC single point with density of states (10 atoms, 5×5×5 k-mesh, 10×10×10 k-mesh for the density of states): 28 s on 16 vCPUs (Intel Xeon).", "Together these used 4.4 vCPU-hours."]}}